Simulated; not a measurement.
{"series": "Permittivity and gap: rutile TiO₂ with n times 2 Al for Ti and 1 O vacancy, in the lowest arrangement found, as a (001) film at −2% biaxial strain", "what_changes": "the share", "about": "These values are gathered from the members' own records, and the series may have further members that aren't given here. A pair of members is compared in the methods that have both. The methods disagree on it if two put it in opposite orders, each by more than any stated margin, and it's otherwise too close to tell if one is within that margin. Signs are counted likewise. A percentage is null where the mean size is within the margin. Agreement between methods doesn't show that they're right.", "quantities": [{"quantity": "1000 over the static permittivity normal to the film", "methods_and_checks": [{"for": ["n = 0"], "about": "DFT in VASP at 0 K, in small ordered cells, from structures that the learned potential PET-MAD proposed. Each functional has its own relaxations. A ferroelectric cell's permittivity is that of one frozen domain. So a dopant or strain that makes it more polar can lower it here, and yet raise it at room temperature, by bringing the Curie point nearer. No such permittivity has a check against measurements. Of the checks against measurements that bear on such cells, r²SCAN+rVV10 passed 1 and missed 3, as the members' records say. Undoped rutile TiO₂ is much too soft here. Its permittivity in r²SCAN+rVV10 is about 270 along a and 440 along c, against a measured 90 and 167 at room temperature, and 115 and 251 at 4 K (Samara and Peercy). So it probably turns polar too readily with strain or dopants. In PBEsol even the stress-free crystal distorts, by its vibration at (½, ½, ¼), which the real one doesn't."}, {"for": ["n = 1 in 16 formula units, Ti₁₄Al₂O₃₁", "n = 1 in 8 formula units, Ti₆Al₂O₁₅"], "about": "DFT in VASP at 0 K, in small ordered cells, from structures that the learned potential PET-MAD proposed. Each functional has its own relaxations. A ferroelectric cell's permittivity is that of one frozen domain. So a dopant or strain that makes it more polar can lower it here, and yet raise it at room temperature, by bringing the Curie point nearer. No such permittivity has a check against measurements. Of the checks against measurements that bear on such cells, r²SCAN+rVV10 passed 1 and missed 4, as the members' records say. It missed the check of changes with doping and alloying. A doped cell is one arrangement in one shape of cell, either of which can decide the sign of a change. Undoped rutile TiO₂ is much too soft here. Its permittivity in r²SCAN+rVV10 is about 270 along a and 440 along c, against a measured 90 and 167 at room temperature, and 115 and 251 at 4 K (Samara and Peercy). So it probably turns polar too readily with strain or dopants. In PBEsol even the stress-free crystal distorts, by its vibration at (½, ½, ¼), which the real one doesn't."}], "members": [{"member": "n = 0", "r²SCAN+rVV10": 3.8, "LDA": 4.6}, {"member": "n = 1 in 16 formula units, Ti₁₄Al₂O₃₁", "note": "By formal charges, its ions' shifts give a polarisation in µC/cm² of 7.4 in r²SCAN+rVV10, 7.6 in PBEsol and 7.5 in the LDA. Its own record lists a doubt.", "r²SCAN+rVV10": 3.0, "LDA": 3.7}, {"member": "n = 1 in 8 formula units, Ti₆Al₂O₁₅", "note": "As the cell repeats, its added Al atoms form endless sheets of sites under 4.7 Å apart. By formal charges, its ions' shifts give a polarisation in µC/cm² of 11 in r²SCAN+rVV10, 12.3 in PBEsol and 10.4 in the LDA.", "r²SCAN+rVV10": 15.9, "LDA": 15.9}], "agreement": {"margin": 0.4, "all methods": {"on_each_member's_sign": {"agree": 3, "disagree": 0}, "on_each_pair's_order": {"agree": 3, "disagree": 0}}, "LDA against r²SCAN+rVV10": {"on_each_member's_sign": {"agree": 3, "disagree": 0}, "on_each_pair's_order": {"agree": 3, "disagree": 0}, "mean_difference": 0.5, "mean_absolute_difference_as_percent_of_the_mean_size": 6.6, "mean_absolute_difference_in_changes_between_members_as_percent_of_their_mean_size": 6.2}}}, {"quantity": "1000 over the mean static permittivity", "methods_and_checks": [{"for": ["n = 0"], "about": "DFT in VASP at 0 K, in small ordered cells, from structures that the learned potential PET-MAD proposed. Each functional has its own relaxations. A ferroelectric cell's permittivity is that of one frozen domain. So a dopant or strain that makes it more polar can lower it here, and yet raise it at room temperature, by bringing the Curie point nearer. No such permittivity has a check against measurements. Of the checks against measurements that bear on such cells, r²SCAN+rVV10 passed 1 and missed 3, as the members' records say. Undoped rutile TiO₂ is much too soft here. Its permittivity in r²SCAN+rVV10 is about 270 along a and 440 along c, against a measured 90 and 167 at room temperature, and 115 and 251 at 4 K (Samara and Peercy). So it probably turns polar too readily with strain or dopants. In PBEsol even the stress-free crystal distorts, by its vibration at (½, ½, ¼), which the real one doesn't."}, {"for": ["n = 1 in 16 formula units, Ti₁₄Al₂O₃₁", "n = 1 in 8 formula units, Ti₆Al₂O₁₅"], "about": "DFT in VASP at 0 K, in small ordered cells, from structures that the learned potential PET-MAD proposed. Each functional has its own relaxations. A ferroelectric cell's permittivity is that of one frozen domain. So a dopant or strain that makes it more polar can lower it here, and yet raise it at room temperature, by bringing the Curie point nearer. No such permittivity has a check against measurements. Of the checks against measurements that bear on such cells, r²SCAN+rVV10 passed 1 and missed 4, as the members' records say. It missed the check of changes with doping and alloying. A doped cell is one arrangement in one shape of cell, either of which can decide the sign of a change. Undoped rutile TiO₂ is much too soft here. Its permittivity in r²SCAN+rVV10 is about 270 along a and 440 along c, against a measured 90 and 167 at room temperature, and 115 and 251 at 4 K (Samara and Peercy). So it probably turns polar too readily with strain or dopants. In PBEsol even the stress-free crystal distorts, by its vibration at (½, ½, ¼), which the real one doesn't."}], "members": [{"member": "n = 0", "r²SCAN+rVV10": 5.0, "LDA": 5.9}, {"member": "n = 1 in 16 formula units, Ti₁₄Al₂O₃₁", "note": "By formal charges, its ions' shifts give a polarisation in µC/cm² of 7.4 in r²SCAN+rVV10, 7.6 in PBEsol and 7.5 in the LDA. Its own record lists a doubt.", "r²SCAN+rVV10": 6.4, "LDA": 7.5}, {"member": "n = 1 in 8 formula units, Ti₆Al₂O₁₅", "note": "As the cell repeats, its added Al atoms form endless sheets of sites under 4.7 Å apart. By formal charges, its ions' shifts give a polarisation in µC/cm² of 11 in r²SCAN+rVV10, 12.3 in PBEsol and 10.4 in the LDA.", "r²SCAN+rVV10": 23.5, "LDA": 22.7}], "agreement": {"margin": 0.4, "all methods": {"on_each_member's_sign": {"agree": 3, "disagree": 0}, "on_each_pair's_order": {"agree": 2, "disagree": 1}}, "LDA against r²SCAN+rVV10": {"on_each_member's_sign": {"agree": 3, "disagree": 0}, "on_each_pair's_order": {"agree": 3, "disagree": 0}, "mean_difference": 0.4, "mean_absolute_difference_as_percent_of_the_mean_size": 8.0, "mean_absolute_difference_in_changes_between_members_as_percent_of_their_mean_size": 10.3}}}, {"quantity": "the permittivity between fields of ±1 MV/cm normal to the film", "methods_and_checks": [{"for": ["n = 0"], "about": "DFT in VASP at 0 K, in small ordered cells, from structures that the learned potential PET-MAD proposed. Each functional has its own relaxations. Of the checks against measurements that bear on such cells, r²SCAN+rVV10 passed none and missed 1, as the members' records say."}, {"for": ["n = 1 in 16 formula units, Ti₁₄Al₂O₃₁", "n = 1 in 8 formula units, Ti₆Al₂O₁₅"], "about": "DFT in VASP at 0 K, in small ordered cells, from structures that the learned potential PET-MAD proposed. Each functional has its own relaxations. Of the checks against measurements that bear on such cells, r²SCAN+rVV10 passed none and missed 1, as the members' records say. A doped cell is one arrangement in one shape of cell, either of which can decide the sign of a change."}], "members": [{"member": "n = 0", "r²SCAN+rVV10": 232.0, "LDA": 204.0}, {"member": "n = 1 in 16 formula units, Ti₁₄Al₂O₃₁", "note": "The field switches it in PBEsol. Its own record lists a doubt.", "r²SCAN+rVV10": 191.0, "LDA": 183.0}, {"member": "n = 1 in 8 formula units, Ti₆Al₂O₁₅", "note": "As the cell repeats, its added Al atoms form endless sheets of sites under 4.7 Å apart.", "r²SCAN+rVV10": 62.0, "LDA": 62.2}], "agreement": {"margin": 6.1, "all methods": {"on_each_member's_sign": {"agree": 3, "disagree": 0}, "on_each_pair's_order": {"agree": 3, "disagree": 0}}, "LDA against r²SCAN+rVV10": {"on_each_member's_sign": {"agree": 3, "disagree": 0}, "on_each_pair's_order": {"agree": 3, "disagree": 0}, "mean_difference": -11.9, "mean_absolute_difference_as_percent_of_the_mean_size": 7.5, "mean_absolute_difference_in_changes_between_members_as_percent_of_their_mean_size": 16.6}}}, {"quantity": "the gap, in eV", "methods_and_checks": [{"for": ["n = 0"], "about": "DFT in VASP at 0 K, in small ordered cells, from structures that the learned potential PET-MAD proposed. Each functional has its own relaxations, but for the hybrids and any G₀W₀, which are on the r²SCAN+rVV10 structures. Of the checks against measurements that bear on such cells, HSE06 passed 1 and missed none, as the members' records say."}, {"for": ["n = 1 in 16 formula units, Ti₁₄Al₂O₃₁", "n = 1 in 8 formula units, Ti₆Al₂O₁₅"], "about": "DFT in VASP at 0 K, in small ordered cells, from structures that the learned potential PET-MAD proposed. Each functional has its own relaxations, but for the hybrids and any G₀W₀, which are on the r²SCAN+rVV10 structures. Of the checks against measurements that bear on such cells, HSE06 passed 1 and missed none, as the members' records say. A doped cell is one arrangement in one shape of cell, either of which can decide the sign of a change."}], "members": [{"member": "n = 0", "r²SCAN+rVV10": 2.23, "LDA": 1.85, "HSE06": 3.45, "dielectric-dependent hybrid": 3.02}, {"member": "n = 1 in 16 formula units, Ti₁₄Al₂O₃₁", "note": "Its own record lists a doubt.", "r²SCAN+rVV10": 2.35, "LDA": 1.94, "HSE06": 3.56, "dielectric-dependent hybrid": 3.33}, {"member": "n = 1 in 8 formula units, Ti₆Al₂O₁₅", "note": "As the cell repeats, its added Al atoms form endless sheets of sites under 4.7 Å apart.", "r²SCAN+rVV10": 2.62, "LDA": 2.19, "HSE06": 3.88, "dielectric-dependent hybrid": 3.82}], "agreement": {"margin": 0.02, "all methods": {"on_each_member's_sign": {"agree": 3, "disagree": 0}, "on_each_pair's_order": {"agree": 3, "disagree": 0}}, "LDA against r²SCAN+rVV10": {"on_each_member's_sign": {"agree": 3, "disagree": 0}, "on_each_pair's_order": {"agree": 3, "disagree": 0}, "mean_difference": -0.407, "mean_absolute_difference_as_percent_of_the_mean_size": 16.9, "mean_absolute_difference_in_changes_between_members_as_percent_of_their_mean_size": 12.8}, "HSE06 against r²SCAN+rVV10": {"on_each_member's_sign": {"agree": 3, "disagree": 0}, "on_each_pair's_order": {"agree": 3, "disagree": 0}, "mean_difference": 1.23, "mean_absolute_difference_as_percent_of_the_mean_size": 51.2, "mean_absolute_difference_in_changes_between_members_as_percent_of_their_mean_size": 12.8}, "dielectric-dependent hybrid against r²SCAN+rVV10": {"on_each_member's_sign": {"agree": 3, "disagree": 0}, "on_each_pair's_order": {"agree": 3, "disagree": 0}, "mean_difference": 0.99, "mean_absolute_difference_as_percent_of_the_mean_size": 41.2, "mean_absolute_difference_in_changes_between_members_as_percent_of_their_mean_size": 105.1}}}]}